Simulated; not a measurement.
{"formula": "SrCaFe(PO4)2", "space_group": "P-1", "property": "orbital make-up of the electronic states", "method": {"name": "r²SCAN+U (U = 2.5 eV on Fe), with Löwdin's projections of the states", "program": "our DFT code", "known_error": "In our tests on eleven compounds of Cr to Ni, VASP's U, which acts on other orbitals than our DFT code's, gave the d states 1 to 9 points more of the valence edge, in one made the lowest empty state another band's, and moved the d states' centre up by up to 0.4 eV and the anion's p down by up to 0.6 in the five where those were compared, while another choice of orbitals often changes a share by 10 to 60% of itself."}, "notes": ["Our DFT code projects the states on free atoms' orbitals, made orthogonal by Löwdin's method, and our own script averages over energy, so counts and shares are approximate.", "A shell's centre is the mean energy of the middle 80% of its filled states, over all its element's atoms, and its marks are the means around their 10% and 90% points. Its count includes its share of the bonds, so a formally empty shell has one too.", "What a shell has below the lowest energy that is counted, as in the 2s bands of N, O and F, is left out, so its count can be short.", "Energies are from the valence-band top, and states are counted down to −12 eV. A shell may have gaps between its marks, so its centre is a mean and needn't be a level. Weight in a distant band can pull a mark far out, and the centre too.", "The U lowers the filled states of the shell that it acts on and raises the empty ones, so these figures depend on its size.", "The shares of the highest filled and the lowest empty state are means over any states that are degenerate with them. Those within 0.3 eV can differ, since a flatter band nearby can outweigh that state.", "The rest of the states lies in shells that aren't named, such as most elements' outer s, or in no orbital, as between the atoms. Most metals' empty p shells aren't projected on, so their neighbours' counts and shares take in part of that weight.", "The empty d shells of Sr and Ca are projected on for the shares, and not for the counts.", "The d shells of Sr and Ca are wide enough to take in part of the neighbours' states, so their weight in the filled states can be too high.", "The remaining notes are on the crystal's structure and ground state.", "In our tests on oxides, the gap in r²SCAN with a U missed measured ones by 0.5 eV on average, and was about as often too wide as too narrow.", "r²SCAN+U can choose the wrong magnetic order, or give one to a crystal that really has none."], "caution": "The crystal's structure or ground state is in some doubt; see the notes after the results.", "structure": {"cell": {"a": 5.628, "b": 6.863, "c": 9.485, "alpha": 109.29, "beta": 101.3, "gamma": 98.47}, "sites": [["Sr", "2i", 0.2336, 0.1928, 0.438], ["Ca", "2i", 0.4858, 0.5826, 0.8378], ["Fe", "2i", 0.1296, 0.8405, 0.0582], ["P", "2i", 0.1164, 0.5843, 0.2813], ["P", "2i", 0.3398, 0.0362, 0.797], ["O", "2i", 0.079, 0.4166, 0.1155], ["O", "2i", 0.1104, 0.4573, 0.658], ["O", "2i", 0.128, 0.963, 0.865], ["O", "2i", 0.1589, 0.8035, 0.2702], ["O", "2i", 0.2384, 0.001, 0.628], ["O", "2i", 0.353, 0.5547, 0.3785], ["O", "2i", 0.4534, 0.0906, 0.1864], ["O", "2i", 0.4706, 0.271, 0.8999]], "relaxed_in": "r²SCAN+U (U = 2.5 eV on Fe)", "starting_structure": "a calculated one from the Materials Project"}, "values": {"filled_shells": {"Fe 3d": {"electrons_per_atom": 6.2, "centre_eV": -3.34, "lower_mark_eV": -6.1, "upper_mark_eV": -0.4}, "P 3p": {"electrons_per_atom": 1.0, "centre_eV": -6.42, "lower_mark_eV": -7.2, "upper_mark_eV": -4.1}, "O 2p": {"electrons_per_atom": 5.1, "centre_eV": -4.16, "lower_mark_eV": -7.4, "upper_mark_eV": -2.0}}, "shares_within_0.3_eV_of_the_valence_band_top_percent": {"Fe 3d": 91, "O 2p": 8, "the rest": 1}, "shares_within_0.3_eV_of_the_conduction_band_bottom_percent": {"Fe 3d": 88, "O 2p": 4, "Ca 3d": 2, "Sr 4d": 1, "P 3p": 1, "the rest": 5}, "shares_of_the_highest_filled_state_percent": {"Fe 3d": 91, "O 2p": 8, "the rest": 1}, "shares_of_the_lowest_empty_state_percent": {"Fe 3d": 71, "O 2p": 4, "Ca 3d": 2, "Sr 4d": 1, "P 3p": 1, "the rest": 21}}, "ground_state": {"method": "r²SCAN+U", "program": "our DFT code", "energy_above_hull_meV_per_atom": 15, "magnetic_order": "antiferromagnetic"}, "notes_on_the_results": {"notes": ["The remaining notes are on the crystal's structure and ground state.", "The lowest calculated mixture of competing phases rests on the fitted energy of Fe, with which that metal's compounds are usually off by 0.1 eV for each of its atoms, and seldom by over 0.3. Alloys and other metal-rich compounds of Fe are left out in r²SCAN+U, and one of them might lower the mixture.", "The electrons with a U may settle in several states, and this is the lowest that a search found in this cell."]}, "run_times": {"this_property": ["Our DFT code, r²SCAN+U single point with density of states, 2 runs (52 atoms, 3×3×3 k-mesh, 7×7×7 k-mesh for the density of states, spin-polarised): 4.9 to 7.9 min each on 16 vCPUs (AMD EPYC).", "Of these, the runs added for the analysis of the shells (methods run: r²SCAN+U) used 79 vCPU-minutes.", "Of these, the runs added for the analysis of the band edges (methods run: r²SCAN+U) used 2.1 vCPU-hours.", "A calculation may also rest on runs that weren't added for it."]}}